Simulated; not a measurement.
{"formula": "K2TlNpCl6", "space_group": "P2_1/c", "property": "band gap", "method": {"name": "HSE06, without phonons or spin–orbit coupling", "program": "dft", "known_error": "We have no test on such magnets, and in our tests on four magnetic dioxides of actinides HSE06 missed the measured gap by 0.3 eV on average."}, "notes": ["The least direct gap is taken within one spin.", "Spin–orbit coupling, which is left out, splits a partly filled f shell, and may change this gap markedly.", "Coordinates of k are in the reciprocal axes of the conventional cell.", "The remaining notes are on the crystal's structure and ground state.", "A partly filled 5f shell has several states in r²SCAN, and a calculation can end in one that is up to 0.1 eV per atom above the lowest, with another gap and another ranking of the magnetic orders.", "The ground state's moments on neptunium are the spins alone, without the orbital moments that spin–orbit coupling brings. The real moments on neptunium, and their order, may be quite different, or they may vanish.", "r²SCAN puts the filled 5f levels of neptunium too high and the empty ones too low, so the real gap may be much wider than r²SCAN's, as it was by 1.5 to 2 eV in our tests of three dioxides.", "r²SCAN+rVV10 can choose the wrong magnetic order, or give one to a crystal that really has none."], "caution": "The crystal's structure or ground state is in some doubt; see the notes after the results.", "structure": {"cell": {"a": 7.325, "b": 8.153, "c": 12.361, "beta": 121.83}, "sites": [["K", "4e", 0.2028, 0.0893, 0.7417], ["Tl", "2a", 0, 0, 0], ["Np", "2d", 0.5, 0, 0.5], ["Cl", "4e", 0.1359, 0.1695, 0.4394], ["Cl", "4e", 0.2625, 0.7158, 0.4159], ["Cl", "4e", 0.4202, 0.0761, 0.2631]], "relaxed_in": "r²SCAN+rVV10", "starting_structure": "a calculated one from the Alexandria database"}, "values": {"band_gap_eV": 3.67, "gap_type": "indirect", "valence_top_at": "zone-boundary point k = (0, 0.5, 0.5)", "conduction_bottom_at": "zone-boundary point k = (0.5, 0, 0)", "least_direct_gap_eV": 3.73, "least_direct_gap_at": "zone-boundary point k = (0.5, 0, 0)", "band_gap_with_spin_orbit_eV": null}, "ground_state": {"method": "r²SCAN+rVV10", "program": "dft", "energy_above_hull_meV_per_atom": 60, "band_gap_eV": 1.85, "band_gap_with_spin_orbit_eV": 1.68, "magnetic_order": "ferromagnetic", "kind_of_order_is_decided_in_this_method": false}, "notes_on_the_results": {"notes": ["Both edges belong to the majority spin.", "HSE06 with spin–orbit coupling isn't set up here for magnets. The change that the coupling makes in r²SCAN+rVV10 would leave a gap of 3.49 eV, but what it does to this partly filled shell there needn't hold in HSE06.", "The remaining notes are on the crystal's structure and ground state.", "The magnetic order is undecided, since the lowest states are too close to rank with confidence. The spins lie 7.3 Å or more apart and hardly couple, so they would be paramagnetic at all but the lowest temperatures."]}, "run_times": {"this_property": ["HSE06 single point with band energies (20 atoms, 12 k-points, bands at 7 k-points, spin-polarised): 15 min on 16 vCPUs (Intel Xeon).", "HSE06 single point with band energies (20 atoms, 12 k-points, bands at 7 k-points, spin-polarised): 10 min on 32 vCPUs (Intel Xeon).", "PBEsol+U single point, 3 runs (20 atoms, 4 k-points, spin-polarised): 27 s to 3.2 min each on 4 vCPUs (Intel Xeon), summing to 4.7 min.", "PBEsol+U search for the lowest filling of the orbitals (20 atoms, 4 k-points, spin-polarised, light settings): 7.1 min on 4 vCPUs (Intel Xeon).", "Together these used 10 vCPU-hours."]}}